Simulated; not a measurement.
{"material": "amorphous SiO₂/largely crystalline HfO₂ with an oxide layer of 50% Dy and 50% Gd, at 3.6×10¹⁴ cations/cm²", "family": "thinner and thicker dipole layers between amorphous silica and largely crystalline hafnia", "design": {"dopant": "Dy", "codopant": "Gd", "share": 50, "cations": 4}, "added_cations_1e14_per_cm2": {"Dy": 1.81, "Gd": 1.81}, "method": "Learned potentials made this structure. NEP89 quenched the two films, and PET-MAD relaxed them, and then, with every mass set to 25 u, melted the middle of the stack at 5000 K, held it at 3200 K for 4.5 ps, cooled it to 1400 K in 9 ps and then to 100 K, and relaxed it. r²SCAN in VASP at 420 eV (PAW, Γ point, dipole correction) then relaxed it for up to 12 steps, towards 0.12 eV/Å. Atoms tagged 0 stayed where the potentials put them, and those tagged 2 moved as one body. A threshold shift is the vacuum step of a blank, which is the same stack with a layer of HfO₂, less this stack's. The learned potential is poor for open 4f shells, so it melted Y in place of Dy, and only the DFT relaxation tells the two apart. There Dy is trivalent, with its 4f electrons held in the core, so their levels are left out of the gap. The learned potential is poor for open 4f shells, so it melted Y in place of Gd, and only the DFT relaxation tells the two apart. There Gd is trivalent, with its 4f electrons held in the core, so their levels are left out of the gap. Our DFT code has no PAW file of Eu, Gd or Yb with 4f in the core, so VASP calculated these cells. The undoped ones are our DFT code's. The blank's layer has as many cations as this one. What HSE06 adds to the blank is taken from a blank with eight. No cell was tested for whether bonds still join the silica to the hafnia.", "check_against_measurements": "At this dose the method failed its check. With La, Al and Y, mean shifts from the blank were 0.165 V off, where predicting no shift gives 0.166, though the three came out in the measured order. From the stack with no layer, which wasn't the check's zero, they were 0.05 V off. The measured values were interpolated or scaled from other doses, and the other elements and quantities are unchecked at this one. Measured with Dy alone, in other stacks: about −0.25 V from a 1 nm cap, of which an unknown share reached the interface (Van Elshocht et al., Journal of Vacuum Science and Technology B 27, 209, 2009). Measured with Gd alone, in other stacks: about −0.35 V from a cap of unknown dose, though +0.11 V without the gate's silicon overlayer (Caraveo-Frescas et al., Applied Physics Letters, 2012).", "limits": "There is no silicon channel, gate metal or fixed charge, and the layer was put at the interface by hand. The potentials have no explicit long-range electrostatics. PET-MAD's energies favour large dipoles more than r²SCAN's do, so it probably exaggerates differences between layers. The slab's free faces can set its gap. The melt's height is fixed by an assumed volume for each oxide, which the added thickness mostly repeats.", "note": "This is one small glass. Its step scatters from glass to glass by 0.6 to 1.2 V, depending on the layer, so only the mean of many is a prediction. A state's shares are of its weight inside VASP's PAW spheres, and another division would give other shares.", "caution": "Some of these results are doubtful; see the notes after them.", "zero_of_the_shifts": "The blank only adds HfO₂ to HfO₂, which should shift nothing, yet its vacuum step lies 0.21 ± 0.05 V from that of the stack with no layer, for an unknown cause. So the zero of these shifts is unsure by about that much, and those from the blank were mostly more negative than the measured ones.", "threshold_shift_of_all_cells_V": {"mean": -0.305, "standard_error": 0.072, "cells": 127, "mean_from_the_stack_with_no_layer": -0.09}, "r2SCAN": {"vacuum_step_hafnia_less_silica_eV": -2.253, "slab_gap_eV": 3.47, "highest_filled_state_shares": {"O": 0.95, "Si": 0.01, "Hf": 0.03, "Dy": 0.0, "Gd": 0.01}, "lowest_empty_state_shares": {"O": 0.2, "Si": 0.0, "Hf": 0.78, "Dy": 0.01, "Gd": 0.01}, "threshold_shift_V": 0.435, "largest_force_left_eV_per_angstrom": 0.089, "dopants": {"Dy": {"effective_coordination_number": 6.14, "oxygen_bond_angstrom": 2.328, "share_of_its_oxygens_on_Si": 0.5, "share_of_its_oxygens_on_Hf": 0.79}, "Gd": {"effective_coordination_number": 4.59, "oxygen_bond_angstrom": 2.265, "share_of_its_oxygens_on_Si": 0.6, "share_of_its_oxygens_on_Hf": 0.6}}, "Si_O_Si_bridges": 41, "oxygens_on_one_Si": 14, "O_O_bonds": 0}, "structure_from_the_learned_potentials": {"cell_angstrom": [10.5, 10.5, 28.0], "elements": "O O O Si O O Si Si O O O O O O Si O O Si Si O O O Si O O Si Si Si Si O O O Si Si O O O O O O O O O Si O Si O O O O O O Si Si Si O Si O Si O Si O O Si O Si Si O O O O O O O Hf Hf O O O Hf O O O Hf O Hf Hf O O O O Hf O Hf O O Hf O Hf O Hf O O Hf O Hf O O O O O O Hf O O O O Hf Hf Hf O O O O O Hf O Hf O O O Hf Hf Hf O O Hf O Hf O O O O O O O Dy O Gd O O Gd O Dy", "tags": "0101010001001100011110011111000000101000011100110011001110000000111100112121111221111222211111112111122221221222211122112221111212112112212211211111111111", "positions_angstrom": [[1.491, 1.993, 8.988], [10.238, 4.716, 13.0], [9.067, 2.102, 5.482], [3.471, 2.182, 12.388], [9.126, 8.83, 7.64], [0.238, 10.445, 13.775], [10.117, 4.784, 8.364], [3.852, 3.66, 6.651], [1.049, 8.034, 7.707], [3.524, 2.119, 10.734], [8.272, 7.332, 5.64], [5.706, 0.946, 8.209], [7.287, 1.994, 10.077], [0.33, 10.192, 8.942], [5.2, 6.271, 7.266], [8.322, 10.027, 5.445], [3.523, 3.583, 8.212], [0.679, 0.855, 9.963], [3.418, 5.546, 15.844], [2.657, 9.266, 13.349], [5.778, 9.908, 12.033], [2.605, 4.09, 5.739], [10.39, 8.672, 8.643], [1.388, 0.092, 11.224], [8.747, 6.206, 11.486], [8.412, 2.004, 11.233], [6.664, 9.155, 10.912], [9.562, 4.831, 11.496], [1.323, 4.971, 6.114], [8.034, 4.657, 5.836], [4.728, 7.453, 6.26], [4.507, 6.543, 8.713], [7.152, 0.854, 8.961], [3.943, 8.838, 6.556], [3.036, 7.96, 10.543], [4.949, 4.838, 6.562], [10.206, 4.684, 9.985], [9.481, 3.463, 7.66], [6.614, 1.457, 5.764], [8.233, 0.871, 7.742], [0.058, 4.29, 5.374], [7.308, 9.959, 9.69], [2.2, 6.204, 12.532], [4.084, 7.951, 9.372], [1.112, 4.947, 7.742], [1.286, 8.006, 6.094], [9.82, 1.496, 10.622], [2.503, 4.431, 10.394], [4.82, 10.1, 6.129], [6.773, 6.34, 7.527], [8.576, 3.556, 11.631], [9.952, 7.84, 9.905], [9.26, 3.594, 6.043], [5.319, 1.043, 6.619], [2.744, 3.03, 9.544], [4.749, 1.776, 13.33], [3.019, 5.024, 11.839], [9.29, 6.03, 7.725], [9.034, 8.709, 6.016], [0.013, 8.662, 5.366], [8.076, 6.075, 6.643], [2.578, 8.879, 5.706], [1.52, 6.485, 5.617], [8.101, 0.973, 6.119], [5.522, 8.196, 10.247], [1.551, 10.434, 12.847], [9.341, 7.723, 11.395], [0.012, 8.013, 12.41], [3.565, 8.89, 8.135], [4.25, 2.17, 6.223], [2.322, 1.336, 13.146], [7.932, 1.41, 12.678], [6.865, 5.469, 21.927], [6.635, 6.104, 15.589], [4.153, 5.706, 22.027], [9.9, 9.564, 15.394], [3.774, 6.826, 14.856], [0.154, 7.518, 18.795], [6.041, 0.148, 18.546], [4.27, 1.804, 22.067], [8.177, 0.355, 22.069], [8.465, 8.767, 16.879], [6.606, 6.882, 18.263], [8.694, 7.758, 18.528], [4.631, 2.036, 17.475], [6.934, 7.397, 21.241], [1.371, 3.662, 20.458], [5.231, 7.419, 22.46], [10.451, 3.587, 22.046], [6.199, 1.565, 15.433], [3.506, 0.208, 16.031], [0.824, 5.783, 17.926], [4.037, 8.536, 17.36], [0.965, 1.929, 17.428], [8.144, 1.494, 19.684], [1.247, 8.51, 15.565], [9.527, 9.177, 21.862], [4.205, 4.291, 15.125], [4.568, 6.966, 18.543], [7.961, 9.918, 14.541], [7.49, 5.15, 17.111], [7.993, 8.155, 22.634], [8.28, 6.28, 20.096], [9.143, 5.206, 21.621], [5.66, 2.053, 20.634], [4.078, 2.167, 15.582], [2.684, 2.213, 20.985], [4.863, 5.494, 20.212], [10.099, 0.767, 16.562], [2.299, 5.119, 21.464], [2.948, 0.096, 22.226], [8.452, 9.11, 20.152], [6.355, 3.975, 20.479], [6.916, 4.072, 13.624], [2.473, 6.504, 19.008], [6.776, 3.903, 18.551], [10.226, 6.866, 22.107], [4.142, 9.033, 21.697], [5.598, 5.378, 13.809], [4.103, 0.039, 18.058], [4.6, 3.754, 22.542], [5.461, 0.114, 22.187], [7.988, 3.394, 21.525], [5.352, 9.228, 14.664], [2.127, 2.495, 16.014], [7.231, 7.987, 14.863], [6.288, 7.174, 13.284], [9.354, 1.898, 21.404], [4.255, 5.63, 17.224], [0.175, 0.449, 22.014], [9.17, 7.582, 14.703], [6.339, 0.383, 13.793], [6.797, 0.214, 20.561], [3.27, 8.863, 15.36], [8.215, 3.495, 16.241], [2.846, 7.447, 21.923], [1.656, 0.317, 20.493], [1.257, 3.813, 18.355], [1.263, 6.924, 20.715], [5.768, 8.868, 20.294], [0.316, 1.889, 19.878], [0.089, 5.245, 20.038], [0.805, 8.893, 20.83], [3.4, 9.687, 19.878], [7.992, 8.592, 11.624], [1.801, 5.616, 16.102], [7.02, 1.833, 17.549], [2.128, 0.715, 18.442], [0.62, 6.712, 13.938], [3.073, 3.697, 12.779], [9.278, 5.921, 17.419], [8.665, 3.171, 14.057], [4.564, 5.608, 12.008], [4.179, 7.912, 12.316]]}, "structure_after_r2SCAN": {"cell_angstrom": [10.5, 10.5, 28.0], "elements": "O O O Si O O Si Si O O O O O O Si O O Si Si O O O Si O O Si Si Si Si O O O Si Si O O O O O O O O O Si O Si O O O O O O Si Si Si O Si O Si O Si O O Si O Si Si O O O O O O O Hf Hf O O O Hf O O O Hf O Hf Hf O O O O Hf O Hf O O Hf O Hf O Hf O O Hf O Hf O O O O O O Hf O O O O Hf Hf Hf O O O O O Hf O Hf O O O Hf Hf Hf O O Hf O Hf O O O O O O O Dy O Gd O O Gd O Dy", "tags": "0101010001001100011110011111000000101000011100110011001110000000111100112121111221111222211111112111122221221222211122112221111212112112212211211111111111", "positions_angstrom": [[1.491, 1.993, 8.988], [10.209, 4.731, 13.0], [9.067, 2.102, 5.482], [3.343, 2.245, 12.338], [9.126, 8.83, 7.64], [0.101, 10.538, 13.644], [10.117, 4.784, 8.364], [3.852, 3.66, 6.651], [1.049, 8.034, 7.707], [3.499, 2.161, 10.707], [8.272, 7.332, 5.64], [5.706, 0.946, 8.209], [7.272, 2.043, 10.026], [0.299, 10.211, 8.887], [5.2, 6.271, 7.266], [8.322, 10.027, 5.445], [3.523, 3.583, 8.212], [0.642, 0.87, 9.91], [3.339, 5.727, 15.702], [2.577, 9.394, 13.297], [5.73, 9.988, 11.998], [2.605, 4.09, 5.739], [10.39, 8.672, 8.643], [1.363, 0.083, 11.14], [8.757, 6.253, 11.524], [8.385, 2.046, 11.187], [6.618, 9.18, 10.917], [9.553, 4.866, 11.488], [1.323, 4.971, 6.114], [8.034, 4.657, 5.836], [4.728, 7.453, 6.26], [4.507, 6.543, 8.713], [7.152, 0.854, 8.961], [3.943, 8.838, 6.556], [2.986, 7.942, 10.51], [4.949, 4.838, 6.562], [10.195, 4.72, 9.985], [9.481, 3.463, 7.66], [6.614, 1.457, 5.764], [8.233, 0.871, 7.742], [0.058, 4.29, 5.374], [7.306, 9.975, 9.712], [2.095, 6.253, 12.468], [4.062, 7.945, 9.364], [1.112, 4.947, 7.742], [1.286, 8.006, 6.094], [9.796, 1.514, 10.599], [2.449, 4.46, 10.349], [4.82, 10.1, 6.129], [6.773, 6.34, 7.527], [8.568, 3.592, 11.594], [9.925, 7.862, 9.906], [9.26, 3.594, 6.043], [5.319, 1.043, 6.619], [2.716, 3.054, 9.518], [4.595, 1.829, 13.309], [2.933, 5.078, 11.792], [9.29, 6.03, 7.725], [9.034, 8.709, 6.016], [0.013, 8.662, 5.366], [8.076, 6.075, 6.643], [2.578, 8.879, 5.706], [1.52, 6.485, 5.617], [8.101, 0.973, 6.119], [5.472, 8.233, 10.254], [1.442, 10.5, 12.762], [9.315, 7.782, 11.393], [-0.008, 8.13, 12.387], [3.565, 8.89, 8.135], [4.25, 2.17, 6.223], [2.142, 1.443, 13.052], [7.84, 1.474, 12.614], [6.745, 5.696, 21.758], [6.561, 6.241, 15.464], [4.033, 5.933, 21.858], [9.794, 9.721, 15.285], [3.662, 7.024, 14.735], [0.046, 7.73, 18.662], [5.919, 0.359, 18.405], [4.149, 2.03, 21.897], [8.057, 0.581, 21.9], [8.42, 8.991, 16.768], [6.509, 7.101, 18.099], [8.601, 7.976, 18.392], [4.536, 2.246, 17.331], [6.814, 7.623, 21.072], [1.251, 3.889, 20.289], [5.111, 7.646, 22.291], [10.33, 3.813, 21.877], [6.137, 1.744, 15.322], [3.435, 0.397, 15.899], [0.726, 6.0, 17.789], [3.918, 8.75, 17.264], [0.836, 2.152, 17.289], [8.028, 1.714, 19.533], [1.15, 8.705, 15.516], [9.407, 9.403, 21.693], [4.135, 4.47, 14.996], [4.474, 7.17, 18.395], [7.86, 10.036, 14.433], [7.43, 5.354, 16.996], [7.873, 8.381, 22.464], [8.16, 6.506, 19.927], [9.023, 5.433, 21.452], [5.54, 2.28, 20.464], [3.976, 2.338, 15.441], [2.563, 2.439, 20.816], [4.743, 5.72, 20.043], [10.007, 1.001, 16.355], [2.179, 5.345, 21.295], [2.828, 0.322, 22.057], [8.332, 9.336, 19.983], [6.235, 4.201, 20.31], [6.889, 4.164, 13.537], [2.366, 6.714, 18.857], [6.663, 4.129, 18.408], [10.106, 7.093, 21.938], [4.022, 9.26, 21.527], [5.58, 5.466, 13.711], [3.988, 0.262, 17.917], [4.48, 3.98, 22.372], [5.341, 0.34, 22.018], [7.868, 3.62, 21.356], [5.27, 9.356, 14.598], [2.046, 2.68, 15.906], [7.125, 8.123, 14.718], [6.194, 7.282, 13.174], [9.234, 2.125, 21.234], [4.171, 5.841, 17.081], [0.055, 0.675, 21.845], [9.06, 7.724, 14.614], [6.24, 0.499, 13.727], [6.677, 0.44, 20.392], [3.162, 9.037, 15.286], [8.143, 3.69, 16.18], [2.726, 7.673, 21.753], [1.536, 0.543, 20.324], [1.143, 4.032, 18.2], [1.142, 7.15, 20.546], [5.647, 9.094, 20.124], [0.197, 2.118, 19.715], [-0.024, 5.469, 19.878], [0.684, 9.119, 20.66], [3.286, 9.95, 19.732], [7.943, 8.611, 11.637], [1.723, 5.772, 15.98], [6.883, 2.059, 17.415], [2.005, 0.937, 18.278], [0.535, 6.771, 13.922], [2.96, 3.756, 12.741], [9.211, 6.132, 17.269], [8.644, 3.19, 14.029], [4.472, 5.665, 11.982], [4.069, 7.976, 12.303]]}, "notes_on_the_results": {"known_limit": "Where our DFT code holds a lanthanide's 4f shell in the core, it uses pslibrary's PAW files with an added f projector. That projector was set by agreement with VASP, so a repeat in VASP isn't wholly independent. "}, "run_times": ["melt and quench of 2 cells with the learned potential PET-MAD, 64 runs (154 atoms): 1,922 to 4,210 s each on 4 vCPUs (AMD EPYC, Intel Xeon).", "r²SCAN relaxation in VASP, 128 runs (154 atoms): 624 to 10,352 s each on 16 vCPUs (AMD EPYC, Intel Xeon).", "HSE06 single point in VASP, 4 runs (154 atoms): 999 to 1,909 s each on 16 vCPUs (AMD EPYC, Intel Xeon)."]}